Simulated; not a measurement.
{"formula": "BN", "space_group": "P6_3/mmc", "property": "point defect", "of": {"defect": "C on N's site"}, "method": {"name": "HSE06 supercell at one k-point, with the atoms relaxed from where r²SCAN+rVV10 left them after a search in PBEsol, and corrected for its size, with r²SCAN+rVV10's changes of energy in a larger supercell of 200 atoms", "program": "VASP 6.6.1, with our DFT code for the band gap and the permittivities, and pydefect 0.10.1 for the correction", "known_error": "Only two deep acceptors' levels were checked, which were 0.06 and 0.13 eV deeper than measured; those tests had no larger supercell and no relaxation in the hybrid."}, "notes": ["Charges from +1 to −1 were calculated, in a supercell of 96 atoms whose images lie 9.9 Å apart. There, at one mean-value k-point, away from Γ, VASP relaxed six defect structures with PBEsol, and then, with r²SCAN+rVV10, the best at each charge that the defect held. A relaxation stops, often at its first step in the second functional, once it is predicted to gain under 4 meV more in the first or 8 meV in the second, and that gain is counted. One that runs out of steps may have up to 50 meV left. The size correction (after Kumagai and Oba) uses a static permittivity of 3.2 to 6.3 by axis.", "Only the nearest neighbours are listed, so longer bonds may be left out.", "The remaining notes are on the crystal's structure and ground state.", "The gap in r²SCAN+rVV10 is typically 20 to 30% too narrow, by our tests."], "caution": "Some of these results are doubtful; see the notes after them.", "values": {"host_band_gap_eV": 5.52, "stable_charges": [1, 0, -1], "transition_levels": [{"charges": "+1/0", "above_valence_band_eV": 0.13, "below_conduction_band_eV": 5.39}, {"charges": "0/-1", "above_valence_band_eV": 2.5, "below_conduction_band_eV": 3.02}], "capture_of_a_carrier": {"charge_before": 0, "captures": "electron", "zero_phonon_line_eV": 3.02, "relaxation_energy_eV": 0.42, "mean_phonon_energy_meV": 164, "huang_rhys_factor": 2.6, "classical_barrier_to_nonradiative_capture_eV": 4.05, "emission_peak_if_radiative_eV": 2.6, "emission_width_at_300_K_eV": 0.62}}, "structure": {"cell": {"a": 2.501, "c": 6.526}, "sites": [["B", "2c", "1/3", "2/3", 0.25], ["N", "2d", "1/3", "2/3", 0.75]], "relaxed_in": "r²SCAN+rVV10", "starting_structure": "a measured one from the Crystallography Open Database"}, "ground_state": {"method": "r²SCAN+rVV10", "program": "our DFT code", "energy_above_hull_meV_per_atom": 0, "magnetic_order": "none"}, "notes_on_the_results": {"notes": ["VASP then relaxed the perfect cell and three of the defect's structures in HSE06, on the same lattice but without dispersion forces. The perfect cell's atoms hardly moved. The valence-band top is the perfect cell's highest level, moved by r²SCAN's step from its k-point to the true top, and the gap of 5.5 eV is HSE06's by our DFT code.", "With r²SCAN+rVV10, VASP also relaxed the states that are stable or nearly so in a larger supercell, of 200 atoms whose images lie 12.5 Å apart, and corrected them likewise. That changed their energies by −0.05 eV at +1, −0.01 eV at 0 and +0.04 eV at −1. HSE06 wasn't run in that cell, and its energies at those charges are given the same changes.", "As the Fermi level rises through the gap, the defect's charge goes from +1 to 0, then −1. (+1/0) lies 0.13 eV above the valence-band top and 5.39 eV below the conduction-band bottom. (0/−1) lies 2.50 eV above the valence-band top and 3.02 eV below the conduction-band bottom.", "Counting from the valence-band top, the study from r²SCAN+rVV10's energies, in the same gap, has (+1/0) at 0.37 eV; (0/−1) at 2.54 eV. Not all of that study's levels are settled.", "At a charge of −1, it has 3 B at 1.46 Å, where N had 3 B at 1.44 Å. At a charge of 0, with one unpaired electron and 61% of the atoms' spin on one C, it has 3 B at 1.51 Å, where N had 3 B at 1.44 Å. At a charge of +1, it has 3 B at 1.54 Å, where N had 3 B at 1.44 Å.", "The defect's own relaxation in HSE06 gained 0.03 eV at +1, 0.01 eV at 0 and 0.00 eV at −1.", "At a charge of 0 the defect can capture an electron from the conduction-band bottom, which frees 3.02 eV. The atoms then move, by 0.4 amu^½ Å in mass-weighted distance, and give 0.42 eV to phonons, so the emission peaks at 2.60 eV. Of that relaxation, 0.13 eV is the correction for the cell's size, mostly for the ions' polarisation beyond it. The motion and its forces are only those within the cell. By the forces that set off that motion, the phonons' mean energy is 164 meV, and so the Huang–Rhys factor is 2.6. That makes the band 0.62 eV wide at half its height in the cold, and 0.62 eV at 300 K. The two states' parabolas cross 4.0 eV up, which is the classical barrier to capture without light. Any error in HSE06's gap passes into these energies. Stiff modes rule the phonons' mean energy, so the Huang–Rhys factor is a lower bound. In our one test, HSE06 put the emission of C in GaN 0.6 eV too low.", "HSE06 often makes so wide a gap too narrow, by a few tenths of an eV or, in the widest, by over 2 eV, so levels may lie further from one edge or both than is given, and one just inside the true gap may be missed."]}, "run_times": {"this_property": ["Our DFT code, r²SCAN single point, 2 runs (4 atoms): 3 s (324 k-points) and 7 s (1,350 k-points) on 4 vCPUs.", "Our DFT code, r²SCAN single point with band energies, 4 runs (4 atoms): from 2 s (720 k-points, bands at 4 k-points) to 4 s (324 k-points, bands at 140 k-points) on 4 vCPUs, summing to 12 s.", "Our DFT code, HSE06 single point with band energies (4 atoms, 192 k-points, bands at 6 k-points): 12 s on 16 vCPUs (AMD EPYC).", "Our DFT code, r²SCAN DFPT Γ-point phonons, permittivity and Born charges with their ground state (4 atoms, 324 k-points, 324-point k-mesh for the density and further k-points of its own for the field's response): 8 s on 4 vCPUs (Intel Xeon 6975P-C).", "pydefect, finite-size charge corrections, 12 runs: 2 to 4 s each on 4 vCPUs (AMD EPYC), summing to 33 s.", "Its runs, timed or not, include those on the perfect crystal, and the semilocal search for the defect's structures."]}}